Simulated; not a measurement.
{"formula": "La2Mg4IrCu", "space_group": "Amm2", "property": "Mössbauer parameters", "of": {"nucleus": "193Ir"}, "method": {"name": "r²SCAN", "program": "dft", "known_error": "These runs use's own PAW data, which differ from the ground state's."}, "notes": ["Spin–orbit coupling is left out, which can move the gradients at and beside Ir. In our tests it moved some heavy elements' by next to nothing, and Bi's in Bi₂Se₃ by over half."], "values": {"sites": {"Ir": {"isomer_shift_mm_per_s": 1.65, "quadrupole_splitting_mm_per_s": 5.35, "Vzz_1e21_V_per_m2": 31.5, "asymmetry": 0.8, "Vzz_axis": "along c (towards a neighbouring La)"}}}, "structure": {"cell": {"a": 8.324, "b": 4.307, "c": 10.298}, "sites": [["La", "2a", 0, 0, 0], ["La", "2b", 0.5, 0, 0.1191], ["Mg", "4c", 0.1925, 0, 0.7175], ["Mg", "4c", 0.3017, 0, 0.4055], ["Ir", "2a", 0, 0, 0.2823], ["Cu", "2b", 0.5, 0, 0.8319]], "relaxed_in": "r²SCAN", "starting_structure": "a calculated one from the Open Quantum Materials Database"}, "ground_state": {"method": "r²SCAN", "program": "dft", "energy_above_hull_meV_per_atom": 0, "magnetic_order": "none"}, "notes_on_the_results": {"notes": ["The parameters are for atoms at rest. Velocities are for the γ ray of 73 keV. The splitting has the sign of eQVzz, for the ground level's tabulated quadrupole moment Q of +751 mb (Stone, IAEA, INDC(NDS)-0833, 2021).", "By Löwdin's projections in the DFT code, Ir's d orbitals hold 8.50 electrons, and dxy + dx²−y² − (dxz + dyz)/2 − dz² is +0.08, with z along the axis of Vzz. These counts move charge from anions to cations, so they compare only between sites with like neighbours, and to about 0.03 electron. A positive imbalance makes Vzz more positive, but uneven p orbitals, which aren't counted, often outweigh it.", "The isomer shift is against Ir metal, from the density at the nucleus by a straight line that is fitted to the measured shifts of 7 sites. So few sites make the known error itself unsure, and five of them are complex ions, which we calculated in salts of our own choice."]}, "run_times": {"this_property": ["r²SCAN single point with electric field gradients (8 atoms, 2,240 k-points): 4.6 min on 4 vCPUs (Intel Xeon).", "r²SCAN single point with electric field gradients on a coarser k-mesh as a check (8 atoms, 1,024 k-points): 1.7 min on 4 vCPUs (Intel Xeon).", "r²SCAN single point (8 atoms, 480 k-points): 63 s on 4 vCPUs (AMD EPYC).", "Together these used 30 vCPU-minutes."]}}